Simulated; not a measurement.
{"formula": "Ba2BiTaO6", "space_group": "R-3", "property": "effective masses", "method": {"name": "r²SCAN without spin–orbit coupling or phonons, as the bare bands' conductivity masses, averaged over each edge's carriers at 300 K", "program": "The DFT code and BoltzTraP2 26.3.1", "known_error": "Without spin–orbit coupling, masses in compounds of Tl, Pb, Bi, Po or At can be far off, and in our tests on two lead chalcogenides were about four times the measured ones or more."}, "notes": ["A carrier's mass is the harmonic mean over directions.", "The distance to the next band is the least at one k-point, among the states within 0.1 eV of the edge.", "Spin–orbit coupling on its heavy atoms can change the masses markedly.", "Coordinates of k are in the reciprocal axes of the conventional cell.", "The remaining notes are on the crystal's structure and ground state.", "With spin–orbit coupling a gap in r²SCAN is usually too narrow, so it needn't be nearer the real one than the gap without."], "values": {"electron_mass_mₑ": 0.56, "electron_masses_by_direction_mₑ": {"in the ab plane": 0.58, "along c": 0.53}, "electron_density_of_states_mass_mₑ": 1.3, "effective_density_of_conduction_states_at_300_K_per_cm3": 3.8e+19, "conduction_bottom_at": "zone-boundary point k = (0.5, 0, 0.5)", "distance_to_the_next_conduction_band_eV": 0.36, "hole_mass_mₑ": 0.44, "hole_masses_by_direction_mₑ": {"in the ab plane": 0.41, "along c": 0.53}, "hole_density_of_states_mass_mₑ": 0.71, "effective_density_of_valence_states_at_300_K_per_cm3": 1.5e+19, "valence_top_at": "zone-boundary point k = (0, 0, 1.5)", "distance_to_the_next_valence_band_eV": 1.47}, "structure": {"cell": {"a": 6.094, "c": 14.717}, "sites": [["Ba", "6c", 0, 0, 0.2511], ["Bi", "3a", 0, 0, 0], ["Ta", "3b", 0, 0, 0.5], ["O", "18f", 0.03, 0.4618, 0.2445]], "relaxed_in": "r²SCAN", "starting_structure": "a calculated one from the Materials Project"}, "ground_state": {"method": "r²SCAN", "program": "dft", "energy_above_hull_meV_per_atom": 10, "magnetic_order": "none"}, "notes_on_the_results": {"notes": ["The remaining notes are on the crystal's structure and ground state.", "Without spin–orbit coupling, a wide gap in r²SCAN of an oxide of Bi is typically within about 10% of the measured edge of absorption."]}, "run_times": {"this_property": ["r²SCAN single point with band energies, 2 runs (10 atoms, 4×4×4 k-mesh): 9 s (bands at 60 k-points) and 10 s (bands at 84 k-points) on 4 vCPUs (AMD EPYC).", "r²SCAN single point with band energies, 4 runs (10 atoms, 4×4×4 k-mesh): from 8 s (bands at 268 k-points) to 10 s (bands at 320 k-points) on 16 vCPUs (AMD EPYC), summing to 34 s.", "BoltzTraP2, band interpolation and Boltzmann transport (10 atoms, 3 bands, 647 irreducible k-points): 33 s on 4 vCPUs (AMD EPYC).", "Together these used 13 vCPU-minutes."]}}